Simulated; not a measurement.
{"formula": "Sc2Co2Sn", "space_group": "Immm", "property": "Mössbauer parameters", "of": {"nucleus": "119Sn"}, "method": {"name": "r²SCAN", "program": "dft", "known_error": "In our tests its isomer shifts missed 27 measured ones by 0.12 mm/s on average, and its splittings were typically a quarter off, and too large for tin(II)."}, "notes": ["The parameters are for atoms at rest. Velocities are for the γ ray of 23.87 keV. The splitting has the sign of eQVzz, for the excited level's tabulated quadrupole moment Q of −132 mb (Stone, IAEA, INDC(NDS)-0833, 2021).", "The hyperfine field rests on the calculated magnetic order, leaves out its orbital and dipolar parts, and isn't given as a value. At Sb in Pd₂MnSb it was 15% too large (Phys. Rev. C 13, OSTI 7362589).", "The isomer shift is against CaSnO₃ or SnO₂, from the density at the nucleus by a straight line that is fitted to the measured shifts of 27 sites. How well it ranks similar crystals hasn't been tested.", "Spin–orbit coupling is left out, which can move the gradients at and beside Sn. In our tests it moved some heavy elements' by next to nothing, and Bi's in Bi₂Se₃ by over half.", "The gradients are those of the magnetic state, whose order, uneven filling of the orbitals or slight distortion can give a site a gradient or an asymmetry that the structure's symmetry forbids.", "Where the asymmetry is near 1, the signs and Vzz's axis say little.", "The remaining notes are on the crystal's structure and ground state.", "r²SCAN puts the magnetic metals Cr, Fe and Co too low in energy beside many of their compounds, so one that has been made can seem unstable, most of all where that element is among its competing phases.", "r²SCAN can give a metal moments that are too large, or that the real one lacks, and can choose the wrong order."], "values": {"sites": {"Sn": {"isomer_shift_mm_per_s": 1.59, "quadrupole_splitting_mm_per_s": -1.2, "Vzz_1e21_V_per_m2": 12.9, "asymmetry": 0.9, "Vzz_axis": "along c", "contact_hyperfine_field_T": null}}}, "structure": {"cell": {"a": 4.201, "b": 5.28, "c": 7.782}, "sites": [["Sc", "4i", 0, 0, 0.2938], ["Co", "4g", 0, 0.2922, 0], ["Sn", "2b", 0, 0.5, 0.5]], "relaxed_in": "r²SCAN", "starting_structure": "a calculated one from the Alexandria database"}, "ground_state": {"method": "r²SCAN", "program": "dft", "energy_above_hull_meV_per_atom": 81, "magnetic_order": "ferromagnetic"}, "notes_on_the_results": {"notes": ["At Sn the calculation gives a contact hyperfine field of +5.0 T, counted as positive along the crystal's net spin moment.", "By Löwdin's projections, Sn's valence shell holds 1.41 s and 3.45 p electrons, of which the p orbital along the axis of Vzz holds 1.13 electrons, and the two across it 1.16 each on average. These counts move charge from anions to cations, so they compare only between sites with like neighbours, and to about 0.03 electron. In our tests an imbalance of under 0.2 electron followed the gradient poorly. In a few test crystals an s electron was worth about +3.6 mm/s of shift, and a p electron −0.4."]}, "run_times": {"this_property": ["r²SCAN single point with electric field gradients, 2 runs (5 atoms, spin-polarised): 45 s (2,048 k-points) and 86 s (4,608 k-points) on 16 vCPUs (AMD EPYC).", "r²SCAN single point (5 atoms, 1,440 k-points, spin-polarised): 33 s on 16 vCPUs (AMD EPYC).", "Together these used 44 vCPU-minutes."]}}